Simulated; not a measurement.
{"formula": "FeV(P2O7)2", "space_group": "P1", "property": "Bader charges", "method": {"name": "r²SCAN+U (U = 2.5 eV on Fe and 1 eV on V), with Bader's analysis of the density", "program": "our DFT code", "known_error": "In our tests on over 100 crystals, our DFT code's and VASP's mean charges of an element differed by 0.01 e in the median, and by about 0.3 e at most, in perchlorates, where our DFT code's match a calculation with all the electrons."}, "notes": ["Sites are numbered by element in the order of the structure's list, and are given only where an element's atoms differ by 0.05 e or more.", "A Bader charge is not an oxidation state: in a salt it's usually smaller, and in an alloy it also counts how the atoms share the space.", "Our own script averages the atoms' charges, and gives any maximum of the density on a bond between two like atoms of a non-metal or metalloid to those atoms.", "The remaining notes are on the crystal's structure and ground state.", "In our tests on oxides, the gap in r²SCAN with a U missed measured ones by 0.5 eV on average, and was about as often too wide as too narrow.", "r²SCAN+U can choose the wrong magnetic order, or give one to a crystal that really has none."], "values": {"mean_charges_e": {"Fe": 2.1, "V": 2.5, "P": 3.89, "O": -1.44}, "charges_of_unlike_sites_e": {"O1": -1.49, "O2": -1.37, "O3": -1.5, "O4": -1.39, "O5": -1.48, "O6": -1.32, "O7": -1.32, "O8": -1.36, "O9": -1.58, "O10": -1.48, "O11": -1.35, "O12": -1.48, "O13": -1.58, "O14": -1.49}, "mean_basin_volumes_Å3": {"Fe": 7.4, "V": 6.1, "P": 2.8, "O": 15.7}}, "structure": {"cell": {"a": 4.811, "b": 6.958, "c": 7.948, "alpha": 89.51, "beta": 89.06, "gamma": 74.05}, "sites": [["Fe", "1a", -0.0037, 0.0012, 0.0007], ["V", "1a", 0.4274, 0.5402, 0.4986], ["P", "1a", 0.4546, 0.1588, 0.76], ["P", "1a", 0.6017, 0.7633, 0.1792], ["P", "1a", 0.8202, 0.7726, 0.6864], ["P", "1a", 0.9845, 0.3775, 0.2637], ["O", "1a", 0.0748, 0.1876, 0.168], ["O", "1a", 0.0661, 0.7096, 0.5561], ["O", "1a", 0.1824, 0.1034, 0.8024], ["O", "1a", 0.2477, 0.4401, 0.3229], ["O", "1a", 0.3655, 0.8015, 0.0536], ["O", "1a", 0.386, 0.3458, 0.6434], ["O", "1a", 0.4827, 0.7369, 0.3594], ["O", "1a", 0.6153, 0.6388, 0.6695], ["O", "1a", 0.6453, 0.9923, 0.6321], ["O", "1a", 0.6335, 0.183, 0.9068], ["O", "1a", 0.782, 0.3752, 0.4165], ["O", "1a", 0.781, 0.9078, 0.1866], ["O", "1a", 0.8077, 0.5438, 0.1395], ["O", "1a", 0.9242, 0.7759, 0.8615]], "relaxed_in": "r²SCAN+U (U = 2.5 eV on Fe and 1 eV on V)", "starting_structure": "a calculated one from the Materials Project"}, "ground_state": {"method": "r²SCAN+U", "program": "our DFT code", "energy_above_hull_meV_per_atom": 27, "magnetic_order": "antiferromagnetic"}, "notes_on_the_results": {"notes": ["The basins leave out 4% of the cell, where the density is under 0.001 electrons per bohr³."]}, "run_times": {"this_property": ["Our DFT code, r²SCAN+U single point with Bader charges (40 atoms, 80 k-points, spin-polarised): 94 s on 16 vCPUs (AMD EPYC)."]}}